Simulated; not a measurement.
{"formula": "Sc2CoAuGa4", "space_group": "Amm2", "property": "Mössbauer parameters", "of": {"nucleus": "197Au"}, "method": {"name": "r²SCAN", "program": "dft", "known_error": "Those of linear gold(I) were 11 to 38% too small, and those of square-planar gold(III) up to 1.9 mm/s off, most of all where the measured one is near zero."}, "notes": ["Spin–orbit coupling is left out, which can move the gradients at and beside Au. In our tests it moved some heavy elements' by next to nothing, and Bi's in Bi₂Se₃ by over half.", "The line was fitted to shifts from −1.47 to +2.45 mm/s, so one outside that range may be further off.", "The remaining notes are on the crystal's structure and ground state.", "r²SCAN puts the magnetic metals Cr, Fe and Co too low in energy beside many of their compounds, so one that has been made can seem unstable, most of all where that element is among its competing phases."], "structure": {"cell": {"a": 6.562, "b": 4.14, "c": 9.689}, "sites": [["Sc", "2a", 0, 0, 0], ["Sc", "2b", 0.5, 0, 0.1565], ["Co", "2a", 0, 0, 0.2765], ["Au", "2b", 0.5, 0, 0.869], ["Ga", "4c", 0.1889, 0, 0.7042], ["Ga", "4c", 0.2826, 0, 0.4387]], "relaxed_in": "r²SCAN", "starting_structure": "a calculated one from the Open Quantum Materials Database"}, "values": {"sites": {"Au": {"isomer_shift_mm_per_s": null, "quadrupole_splitting_mm_per_s": 1.73, "Vzz_1e21_V_per_m2": 15.8, "asymmetry": 0.45, "Vzz_axis": "along a"}}}, "ground_state": {"method": "r²SCAN", "program": "dft", "energy_above_hull_meV_per_atom": 50, "magnetic_order": "none"}, "notes_on_the_results": {"notes": ["The parameters are for atoms at rest. Velocities are for the γ ray of 77.3 keV. The splitting has the sign of eQVzz, for the ground level's tabulated quadrupole moment Q of +547 mb (Stone, IAEA, INDC(NDS)-0833, 2021).", "At Au the isomer shift comes out as +4.71 mm/s.", "By Löwdin's projections in the DFT code, Au's d orbitals hold 9.48 electrons, and dxy + dx²−y² − (dxz + dyz)/2 − dz² is +0.01, with z along the axis of Vzz. These counts move charge from anions to cations, so they compare only between sites with like neighbours, and to about 0.03 electron. A positive imbalance makes Vzz more positive, but uneven p orbitals, which aren't counted, often outweigh it.", "The isomer shift is against a source in Pt, from the density at the nucleus by a straight line that is fitted to the measured shifts of 12 sites. It misses those by nearly a fifth of their range, so the shift isn't given as a value."]}, "run_times": {"this_property": ["r²SCAN single point with electric field gradients (8 atoms, 3,240 k-points): 2.3 min on 4 vCPUs (Intel Xeon).", "r²SCAN single point with electric field gradients on a coarser k-mesh as a check (8 atoms, 1,350 k-points): 46 s on 4 vCPUs (Intel Xeon).", "r²SCAN single point (8 atoms, 750 k-points): 65 s on 4 vCPUs (AMD EPYC).", "Together these used 17 vCPU-minutes."]}}